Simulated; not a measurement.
{"series": "A molecule breaks one of a surface atom's bonds (the etchant: H₂O; the proton's relay: H₂O; the surface: Ge(100)-(2×1), with one H on each dimer atom; the site: 1; the atom's end groups: (OH); the atom's bonds to the solid: 3; the kind of bond: one to the solid)", "what_changes": "the bond", "about": "These values are gathered from the members' own records, and the series may have further members that aren't given here. A pair of members is compared in the methods that have both. The methods disagree on it if two put it in opposite orders, each by more than any stated margin, and it's otherwise too close to tell if one is within that margin. Signs are counted likewise. A percentage is null where the mean size is within the margin. Agreement between methods doesn't show that they're right.", "quantities": [{"quantity": "the barrier from the lowest earlier minimum on the surface to the saddle, in eV", "methods_and_checks": ["Plane-wave PAW DFT on slabs in VASP 6.6.1, with no zero-point terms. A learned potential proposed the structures, r²SCAN+rVV10 converged them, and any other method is a single point on those. Where 17 saddles from the same search were set against experiments, mostly for small molecules on silicon and metals, r²SCAN+rVV10's energy from the gas was off by 0.38 eV on average (70% of their mean size), and too low in 16. Against seven measured activation energies of eliminations from silanes, halodisilanes and germanes in the gas, r²SCAN+rVV10 with zero-point terms was off by 0.18 eV on average (8%), and missed our mark on the changes between like reactions (0.28 eV off, or about 100% of their mean size). On those molecules ωB97M-V (7%) and CCSD(T) (5%) met our marks. The highest step of one atom's removal didn't predict the measured activation energies of eight whole etches of Si and SiO₂, and missed our mark. Three of those, all by halogens or their atoms, had a stage for which no path to a stable product was found, and the other five were off by 0.8 eV on average (about 80%). These checks, and any counts of repeated searches, are from calculations in our DFT code, another code. The quickest 26 of 28 steps that were searched afresh in both codes had the same sort of outcome, though in one a search found only a part of the path. Their r²SCAN+rVV10 barriers and other energies differed by a mean 0.018 eV (under 2%), and by at most 0.05 eV but for two reaction energies (0.13 and 0.28 eV), whose searches probably found different products. The other 2 weren't compared. RPBE has no dispersion term, so can put a state that dispersion binds, as it does a large adsorbed molecule, far too high. The methods' agreement is therefore also counted without it. A value “on a cluster” is a hybrid's on the slab, corrected to the named method on a cluster that is cut from it, and so isn't independent of that hybrid's."], "members": [{"member": "to *Ge (a back bond)", "r²SCAN+rVV10": 1.91, "HSE06-D3(BJ)": 2.1, "rev-vdW-DF2": 1.8, "RPBE": 1.99, "ωB97M-V on a cluster": 2.2}, {"member": "to *GeH (a dimer bond)", "r²SCAN+rVV10": 1.16, "HSE06-D3(BJ)": 1.26, "rev-vdW-DF2": 1.11, "RPBE": 1.44, "ωB97M-V on a cluster": 1.33}], "agreement": {"margin": 0.03, "all methods but RPBE and ωB97M-V on a cluster": {"on_each_member's_sign": {"agree": 2, "disagree": 0}, "on_each_pair's_order": {"agree": 1, "disagree": 0}}, "all methods": {"on_each_member's_sign": {"agree": 2, "disagree": 0}, "on_each_pair's_order": {"agree": 1, "disagree": 0}}, "HSE06-D3(BJ) against r²SCAN+rVV10": {"on_each_member's_sign": {"agree": 2, "disagree": 0}, "on_each_pair's_order": {"agree": 1, "disagree": 0}, "mean_difference": 0.145, "mean_absolute_difference_as_percent_of_the_mean_size": 9.4, "mean_absolute_difference_in_changes_between_members_as_percent_of_their_mean_size": 12.0}, "rev-vdW-DF2 against r²SCAN+rVV10": {"on_each_member's_sign": {"agree": 2, "disagree": 0}, "on_each_pair's_order": {"agree": 1, "disagree": 0}, "mean_difference": -0.08, "mean_absolute_difference_as_percent_of_the_mean_size": 5.2, "mean_absolute_difference_in_changes_between_members_as_percent_of_their_mean_size": 8.0}, "RPBE against r²SCAN+rVV10": {"on_each_member's_sign": {"agree": 2, "disagree": 0}, "on_each_pair's_order": {"agree": 1, "disagree": 0}, "mean_difference": 0.18, "mean_absolute_difference_as_percent_of_the_mean_size": 11.7, "mean_absolute_difference_in_changes_between_members_as_percent_of_their_mean_size": 26.7}, "ωB97M-V on a cluster against r²SCAN+rVV10": {"on_each_member's_sign": {"agree": 2, "disagree": 0}, "on_each_pair's_order": {"agree": 1, "disagree": 0}, "mean_difference": 0.23, "mean_absolute_difference_as_percent_of_the_mean_size": 15.0, "mean_absolute_difference_in_changes_between_members_as_percent_of_their_mean_size": 16.0}}}, {"quantity": "the largest rise on the whole way from the reactants to the products, any desorption included, in eV", "methods_and_checks": ["Plane-wave PAW DFT on slabs in VASP 6.6.1, with no zero-point terms. A learned potential proposed the structures, r²SCAN+rVV10 converged them, and any other method is a single point on those. Where 17 saddles from the same search were set against experiments, mostly for small molecules on silicon and metals, r²SCAN+rVV10's energy from the gas was off by 0.38 eV on average (70% of their mean size), and too low in 16. Against seven measured activation energies of eliminations from silanes, halodisilanes and germanes in the gas, r²SCAN+rVV10 with zero-point terms was off by 0.18 eV on average (8%), and missed our mark on the changes between like reactions (0.28 eV off, or about 100% of their mean size). On those molecules ωB97M-V (7%) and CCSD(T) (5%) met our marks. The highest step of one atom's removal didn't predict the measured activation energies of eight whole etches of Si and SiO₂, and missed our mark. Three of those, all by halogens or their atoms, had a stage for which no path to a stable product was found, and the other five were off by 0.8 eV on average (about 80%). These checks, and any counts of repeated searches, are from calculations in our DFT code, another code. The quickest 26 of 28 steps that were searched afresh in both codes had the same sort of outcome, though in one a search found only a part of the path. Their r²SCAN+rVV10 barriers and other energies differed by a mean 0.018 eV (under 2%), and by at most 0.05 eV but for two reaction energies (0.13 and 0.28 eV), whose searches probably found different products. The other 2 weren't compared. RPBE has no dispersion term, so can put a state that dispersion binds, as it does a large adsorbed molecule, far too high. The methods' agreement is therefore also counted without it. A value “on a cluster” is a hybrid's on the slab, corrected to the named method on a cluster that is cut from it, and so isn't independent of that hybrid's."], "members": [{"member": "to *Ge (a back bond)", "r²SCAN+rVV10": 1.91, "HSE06-D3(BJ)": 2.1, "rev-vdW-DF2": 1.8, "RPBE": 1.99, "ωB97M-V on a cluster": 2.2}, {"member": "to *GeH (a dimer bond)", "r²SCAN+rVV10": 1.16, "HSE06-D3(BJ)": 1.26, "rev-vdW-DF2": 1.11, "RPBE": 1.44, "ωB97M-V on a cluster": 1.33}], "agreement": {"margin": 0.03, "all methods but RPBE and ωB97M-V on a cluster": {"on_each_member's_sign": {"agree": 2, "disagree": 0}, "on_each_pair's_order": {"agree": 1, "disagree": 0}}, "all methods": {"on_each_member's_sign": {"agree": 2, "disagree": 0}, "on_each_pair's_order": {"agree": 1, "disagree": 0}}, "HSE06-D3(BJ) against r²SCAN+rVV10": {"on_each_member's_sign": {"agree": 2, "disagree": 0}, "on_each_pair's_order": {"agree": 1, "disagree": 0}, "mean_difference": 0.145, "mean_absolute_difference_as_percent_of_the_mean_size": 9.4, "mean_absolute_difference_in_changes_between_members_as_percent_of_their_mean_size": 12.0}, "rev-vdW-DF2 against r²SCAN+rVV10": {"on_each_member's_sign": {"agree": 2, "disagree": 0}, "on_each_pair's_order": {"agree": 1, "disagree": 0}, "mean_difference": -0.08, "mean_absolute_difference_as_percent_of_the_mean_size": 5.2, "mean_absolute_difference_in_changes_between_members_as_percent_of_their_mean_size": 8.0}, "RPBE against r²SCAN+rVV10": {"on_each_member's_sign": {"agree": 2, "disagree": 0}, "on_each_pair's_order": {"agree": 1, "disagree": 0}, "mean_difference": 0.18, "mean_absolute_difference_as_percent_of_the_mean_size": 11.7, "mean_absolute_difference_in_changes_between_members_as_percent_of_their_mean_size": 26.7}, "ωB97M-V on a cluster against r²SCAN+rVV10": {"on_each_member's_sign": {"agree": 2, "disagree": 0}, "on_each_pair's_order": {"agree": 1, "disagree": 0}, "mean_difference": 0.23, "mean_absolute_difference_as_percent_of_the_mean_size": 15.0, "mean_absolute_difference_in_changes_between_members_as_percent_of_their_mean_size": 16.0}}}, {"quantity": "the saddle's energy from the gas, in eV", "methods_and_checks": ["Plane-wave PAW DFT on slabs in VASP 6.6.1, with no zero-point terms. A learned potential proposed the structures, r²SCAN+rVV10 converged them, and any other method is a single point on those. Where 17 saddles from the same search were set against experiments, mostly for small molecules on silicon and metals, r²SCAN+rVV10's energy from the gas was off by 0.38 eV on average (70% of their mean size), and too low in 16. Against seven measured activation energies of eliminations from silanes, halodisilanes and germanes in the gas, r²SCAN+rVV10 with zero-point terms was off by 0.18 eV on average (8%), and missed our mark on the changes between like reactions (0.28 eV off, or about 100% of their mean size). On those molecules ωB97M-V (7%) and CCSD(T) (5%) met our marks. The highest step of one atom's removal didn't predict the measured activation energies of eight whole etches of Si and SiO₂, and missed our mark. Three of those, all by halogens or their atoms, had a stage for which no path to a stable product was found, and the other five were off by 0.8 eV on average (about 80%). These checks, and any counts of repeated searches, are from calculations in our DFT code, another code. The quickest 26 of 28 steps that were searched afresh in both codes had the same sort of outcome, though in one a search found only a part of the path. Their r²SCAN+rVV10 barriers and other energies differed by a mean 0.018 eV (under 2%), and by at most 0.05 eV but for two reaction energies (0.13 and 0.28 eV), whose searches probably found different products. The other 2 weren't compared. RPBE has no dispersion term, so can put a state that dispersion binds, as it does a large adsorbed molecule, far too high. The methods' agreement is therefore also counted without it. A value “on a cluster” is a hybrid's on the slab, corrected to the named method on a cluster that is cut from it, and so isn't independent of that hybrid's."], "members": [{"member": "to *Ge (a back bond)", "r²SCAN+rVV10": 0.87, "HSE06-D3(BJ)": 1.17, "rev-vdW-DF2": 0.88, "RPBE": 1.85, "ωB97M-V on a cluster": 1.27}, {"member": "to *GeH (a dimer bond)", "r²SCAN+rVV10": 0.18, "HSE06-D3(BJ)": 0.36, "rev-vdW-DF2": 0.21, "RPBE": 1.13, "ωB97M-V on a cluster": 0.46}], "agreement": {"margin": 0.03, "all methods but RPBE and ωB97M-V on a cluster": {"on_each_member's_sign": {"agree": 2, "disagree": 0}, "on_each_pair's_order": {"agree": 1, "disagree": 0}}, "all methods": {"on_each_member's_sign": {"agree": 2, "disagree": 0}, "on_each_pair's_order": {"agree": 1, "disagree": 0}}, "HSE06-D3(BJ) against r²SCAN+rVV10": {"on_each_member's_sign": {"agree": 2, "disagree": 0}, "on_each_pair's_order": {"agree": 1, "disagree": 0}, "mean_difference": 0.24, "mean_absolute_difference_as_percent_of_the_mean_size": 45.7, "mean_absolute_difference_in_changes_between_members_as_percent_of_their_mean_size": 17.4}, "rev-vdW-DF2 against r²SCAN+rVV10": {"on_each_member's_sign": {"agree": 2, "disagree": 0}, "on_each_pair's_order": {"agree": 1, "disagree": 0}, "mean_difference": 0.02, "mean_absolute_difference_as_percent_of_the_mean_size": 3.8, "mean_absolute_difference_in_changes_between_members_as_percent_of_their_mean_size": 2.9}, "RPBE against r²SCAN+rVV10": {"on_each_member's_sign": {"agree": 2, "disagree": 0}, "on_each_pair's_order": {"agree": 1, "disagree": 0}, "mean_difference": 0.965, "mean_absolute_difference_as_percent_of_the_mean_size": 183.8, "mean_absolute_difference_in_changes_between_members_as_percent_of_their_mean_size": 4.3}, "ωB97M-V on a cluster against r²SCAN+rVV10": {"on_each_member's_sign": {"agree": 2, "disagree": 0}, "on_each_pair's_order": {"agree": 1, "disagree": 0}, "mean_difference": 0.34, "mean_absolute_difference_as_percent_of_the_mean_size": 64.8, "mean_absolute_difference_in_changes_between_members_as_percent_of_their_mean_size": 17.4}}}, {"quantity": "the adsorption energy, in eV", "methods_and_checks": ["Plane-wave PAW DFT on slabs in VASP 6.6.1, with no zero-point terms. A learned potential proposed the structures, r²SCAN+rVV10 converged them, and any other method is a single point on those. Where 17 saddles from the same search were set against experiments, mostly for small molecules on silicon and metals, r²SCAN+rVV10's energy from the gas was off by 0.38 eV on average (70% of their mean size), and too low in 16. Against seven measured activation energies of eliminations from silanes, halodisilanes and germanes in the gas, r²SCAN+rVV10 with zero-point terms was off by 0.18 eV on average (8%), and missed our mark on the changes between like reactions (0.28 eV off, or about 100% of their mean size). On those molecules ωB97M-V (7%) and CCSD(T) (5%) met our marks. The highest step of one atom's removal didn't predict the measured activation energies of eight whole etches of Si and SiO₂, and missed our mark. Three of those, all by halogens or their atoms, had a stage for which no path to a stable product was found, and the other five were off by 0.8 eV on average (about 80%). These checks, and any counts of repeated searches, are from calculations in our DFT code, another code. The quickest 26 of 28 steps that were searched afresh in both codes had the same sort of outcome, though in one a search found only a part of the path. Their r²SCAN+rVV10 barriers and other energies differed by a mean 0.018 eV (under 2%), and by at most 0.05 eV but for two reaction energies (0.13 and 0.28 eV), whose searches probably found different products. The other 2 weren't compared. RPBE has no dispersion term, so can put a state that dispersion binds, as it does a large adsorbed molecule, far too high. The methods' agreement is therefore also counted without it. A value “on a cluster” is a hybrid's on the slab, corrected to the named method on a cluster that is cut from it, and so isn't independent of that hybrid's."], "members": [{"member": "to *Ge (a back bond)", "r²SCAN+rVV10": -1.04, "HSE06-D3(BJ)": -0.92, "rev-vdW-DF2": -0.92, "RPBE": -0.14, "ωB97M-V on a cluster": -0.94}, {"member": "to *GeH (a dimer bond)", "r²SCAN+rVV10": -0.98, "HSE06-D3(BJ)": -0.89, "rev-vdW-DF2": -0.9, "RPBE": -0.31, "ωB97M-V on a cluster": -0.87}], "agreement": {"margin": 0.03, "all methods but RPBE and ωB97M-V on a cluster": {"on_each_member's_sign": {"agree": 2, "disagree": 0}, "on_each_pair's_order": {"agree": 0, "disagree": 0, "too_close_to_tell": 1}}, "all methods": {"on_each_member's_sign": {"agree": 2, "disagree": 0}, "on_each_pair's_order": {"agree": 0, "disagree": 1}}, "HSE06-D3(BJ) against r²SCAN+rVV10": {"on_each_member's_sign": {"agree": 2, "disagree": 0}, "on_each_pair's_order": {"agree": 0, "disagree": 0, "too_close_to_tell": 1}, "mean_difference": 0.105, "mean_absolute_difference_as_percent_of_the_mean_size": 10.4, "mean_absolute_difference_in_changes_between_members_as_percent_of_their_mean_size": 50.0}, "rev-vdW-DF2 against r²SCAN+rVV10": {"on_each_member's_sign": {"agree": 2, "disagree": 0}, "on_each_pair's_order": {"agree": 0, "disagree": 0, "too_close_to_tell": 1}, "mean_difference": 0.1, "mean_absolute_difference_as_percent_of_the_mean_size": 9.9, "mean_absolute_difference_in_changes_between_members_as_percent_of_their_mean_size": 66.7}, "RPBE against r²SCAN+rVV10": {"on_each_member's_sign": {"agree": 2, "disagree": 0}, "on_each_pair's_order": {"agree": 0, "disagree": 1}, "mean_difference": 0.785, "mean_absolute_difference_as_percent_of_the_mean_size": 77.7, "mean_absolute_difference_in_changes_between_members_as_percent_of_their_mean_size": 383.3}, "ωB97M-V on a cluster against r²SCAN+rVV10": {"on_each_member's_sign": {"agree": 2, "disagree": 0}, "on_each_pair's_order": {"agree": 1, "disagree": 0}, "mean_difference": 0.105, "mean_absolute_difference_as_percent_of_the_mean_size": 10.4, "mean_absolute_difference_in_changes_between_members_as_percent_of_their_mean_size": 16.7}}}, {"quantity": "the reaction energy, in eV", "methods_and_checks": ["Plane-wave PAW DFT on slabs in VASP 6.6.1, with no zero-point terms. A learned potential proposed the structures, r²SCAN+rVV10 converged them, and any other method is a single point on those. Where 17 saddles from the same search were set against experiments, mostly for small molecules on silicon and metals, r²SCAN+rVV10's energy from the gas was off by 0.38 eV on average (70% of their mean size), and too low in 16. Against seven measured activation energies of eliminations from silanes, halodisilanes and germanes in the gas, r²SCAN+rVV10 with zero-point terms was off by 0.18 eV on average (8%), and missed our mark on the changes between like reactions (0.28 eV off, or about 100% of their mean size). On those molecules ωB97M-V (7%) and CCSD(T) (5%) met our marks. The highest step of one atom's removal didn't predict the measured activation energies of eight whole etches of Si and SiO₂, and missed our mark. Three of those, all by halogens or their atoms, had a stage for which no path to a stable product was found, and the other five were off by 0.8 eV on average (about 80%). These checks, and any counts of repeated searches, are from calculations in our DFT code, another code. The quickest 26 of 28 steps that were searched afresh in both codes had the same sort of outcome, though in one a search found only a part of the path. Their r²SCAN+rVV10 barriers and other energies differed by a mean 0.018 eV (under 2%), and by at most 0.05 eV but for two reaction energies (0.13 and 0.28 eV), whose searches probably found different products. The other 2 weren't compared. RPBE has no dispersion term, so can put a state that dispersion binds, as it does a large adsorbed molecule, far too high. The methods' agreement is therefore also counted without it. A value “on a cluster” is a hybrid's on the slab, corrected to the named method on a cluster that is cut from it, and so isn't independent of that hybrid's."], "members": [{"member": "to *Ge (a back bond)", "r²SCAN+rVV10": 0.41, "HSE06-D3(BJ)": 0.58, "rev-vdW-DF2": 0.47, "RPBE": 0.85, "ωB97M-V on a cluster": 0.47}, {"member": "to *GeH (a dimer bond)", "r²SCAN+rVV10": -0.29, "HSE06-D3(BJ)": -0.17, "rev-vdW-DF2": -0.2, "RPBE": 0.29, "ωB97M-V on a cluster": -0.27}], "agreement": {"margin": 0.03, "all methods but RPBE and ωB97M-V on a cluster": {"on_each_member's_sign": {"agree": 2, "disagree": 0}, "on_each_pair's_order": {"agree": 1, "disagree": 0}}, "all methods": {"on_each_member's_sign": {"agree": 1, "disagree": 1}, "on_each_pair's_order": {"agree": 1, "disagree": 0}}, "HSE06-D3(BJ) against r²SCAN+rVV10": {"on_each_member's_sign": {"agree": 2, "disagree": 0}, "on_each_pair's_order": {"agree": 1, "disagree": 0}, "mean_difference": 0.145, "mean_absolute_difference_as_percent_of_the_mean_size": 41.4, "mean_absolute_difference_in_changes_between_members_as_percent_of_their_mean_size": 7.1}, "rev-vdW-DF2 against r²SCAN+rVV10": {"on_each_member's_sign": {"agree": 2, "disagree": 0}, "on_each_pair's_order": {"agree": 1, "disagree": 0}, "mean_difference": 0.075, "mean_absolute_difference_as_percent_of_the_mean_size": 21.4, "mean_absolute_difference_in_changes_between_members_as_percent_of_their_mean_size": 4.3}, "RPBE against r²SCAN+rVV10": {"on_each_member's_sign": {"agree": 1, "disagree": 1}, "on_each_pair's_order": {"agree": 1, "disagree": 0}, "mean_difference": 0.51, "mean_absolute_difference_as_percent_of_the_mean_size": 145.7, "mean_absolute_difference_in_changes_between_members_as_percent_of_their_mean_size": 20.0}, "ωB97M-V on a cluster against r²SCAN+rVV10": {"on_each_member's_sign": {"agree": 2, "disagree": 0}, "on_each_pair's_order": {"agree": 1, "disagree": 0}, "mean_difference": 0.04, "mean_absolute_difference_as_percent_of_the_mean_size": 11.4, "mean_absolute_difference_in_changes_between_members_as_percent_of_their_mean_size": 5.7}}}]}